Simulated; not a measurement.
{"material": "Al₃Sc(111) on NaCl(001) (rock salt structure)", "family": "metal films on oxides and halides", "design": {"metal": "Al3Sc(111)", "substrate": "NaCl(001)"}, "interface": "Al₃Sc(111) on NaCl(001) (rock salt structure)", "metal_structure": "L1₂", "model": "A clean film on a clean face, at 0 K. It is strained to a common cell with at least six of its atoms to a layer, and never to a smaller one or a multiple of that, even where the two lattices match, so it usually meets the face at many different sites. The work of adhesion is the work to part them, or twice the metal's surface energy if that is less. The contact angle follows from it by the Young–Dupré equation.", "method": "r²SCAN+rVV10 with PAW at 450 eV, in the DFT code. The learned potential PET-MAD searched for the face's reconstruction and the film's placing, and DFT relaxed the lowest that it found, with the ceramic's lower half held and the film's outer layers rigid. There is no dipole correction. Each material's crystal and surface energy, and an insulator's band edges, were calculated once beforehand, and aren't among this design's timed runs.", "check_against_measurements": {"summary": "The work of adhesion was compared with published wetting, mostly read at second hand (Harding 1970, Ogino 1973, Li 1992, Gladkikh 2015, and others). Nearly all is of liquid drops, whose works were divided by 0.78, the median ratio of the liquids' measured tensions to the calculated surface energies. On 46 pairs, changes were 0.73 J/m² off, against 0.84 for predicting none, but changes of substrate alone were no better than predicting none, and Fe, Co and Ni on silica came out about 1 J/m² too low. So the least change is supported only for a change of metal. A single contact angle, fitted to all pairs, does better, at 0.60. Pairs that reacted in the laboratory were left out, though some are allowed here, such as Ti on MgO. The angle was not scored, and the height and the barrier are unchecked. Three pairs that were found later, on Y₂O₃ and BaTiO₃, were missed by 0.4 to 0.6 J/m², and leave those figures nearly as they are. Only 16 of the listed crystals were compared, so the rest are unchecked, as are films of Sb, Bi and compounds.", "properties": {"work of adhesion": {"bar": "missed, with an error in a change of 0.73 J/m² where at most 0.45 was allowed, and 73% of signs right where 80% were needed", "least_change_taken_as_resolved": "0.8 J/m²"}}, "failed": {"a work of adhesion's change between two substrates": "an error in a change of 0.68 J/m², against a bar of 0.45 and 0.60 for predicting no change"}}, "warnings": ["The film is perfectly ordered, and none of its elements is let gather at a face. Its contact angle is only formal."], "work_of_adhesion_J_per_m2": 0.3, "work_to_part_J_per_m2": 0.3, "work_to_part_before_sides_relax_J_per_m2": 0.39, "work_to_part_by_PET_MAD_J_per_m2": 0.14, "given_back_as_sides_relax_J_per_m2": {"film": 0.05, "ceramic": 0.04}, "contact_angle_degrees": 143, "metal_surface_energy_J_per_m2": 1.5, "ceramic_surface_energy_mean_of_both_faces_J_per_m2": 0.27, "first_layer_above_highest_ceramic_atom_angstrom": 2.92, "first_layer_to_nearest_ceramic_atom": {"Al–Na": {"least_angstrom": 3.44, "mean_angstrom": 3.73, "film_atoms": 15, "film_atoms_near_the_least": 9, "near_means_within_angstrom": 0.35}, "Al–Cl": {"least_angstrom": 3.46, "mean_angstrom": 3.77, "film_atoms": 15, "film_atoms_near_the_least": 9, "near_means_within_angstrom": 0.35}, "Sc–Na": {"least_angstrom": 3.74, "mean_angstrom": 3.88, "film_atoms": 5, "film_atoms_near_the_least": 5, "near_means_within_angstrom": 0.35}, "Sc–Cl": {"least_angstrom": 2.77, "mean_angstrom": 3.59, "film_atoms": 5, "film_atoms_near_the_least": 2, "near_means_within_angstrom": 0.35}}, "in_the_top_angstrom_of_a_cell_of_the_bare_face": "1 Cl and 1 Na", "area_angstrom2": 139.5, "film_principal_strains": [0.0028, -0.035], "angle_as_laid_between_film_shortest_in_plane_bond_and_face_shortest_repeat_degrees": 15.9, "k_mesh": [5, 1, 1], "electron_barrier_with_HSE06_edges_eV": 2.83, "ceramic_HSE06_gap_on_its_mesh_eV": 6.65, "barrier_range_over_the_middle_atoms_eV": 0.55, "barrier_definition": "The bulk's HSE06 conduction edge, lined up on the electrostatic potential at the slab's middle atoms, less the slab's r²SCAN+rVV10 Fermi level. The range is the span of those atoms' line-ups. That span is between single sites of a thin, relaxed slab, and isn't the mean's error. In 173 test designs the innermost atoms alone moved the mean by at most about 0.25 eV.", "bulk_HSE06_and_r2SCAN_edges_seconds_on_16_CPUs": 3, "crystals": ["Al₃Sc is indexed in Pm-3m, with a = 4.079 Å, as DFT relaxed it. It started from the Materials Project's entry mp-2121, which PET-MAD relaxed first."], "structure_relaxed_by_PET_MAD": {"cell_angstrom": [[3.937, 3.937, 0.0], [-15.746, 19.683, 0.0], [0.0, 0.0, 27.235]], "elements": ["Na", "Na", "Na", "Na", "Na", "Na", "Na", "Na", "Na", "Cl", "Cl", "Cl", "Cl", "Cl", "Cl", "Cl", "Cl", "Cl", "Na", "Na", "Na", "Na", "Na", "Na", "Na", "Na", "Na", "Cl", "Cl", "Cl", "Cl", "Cl", "Cl", "Cl", "Cl", "Cl", "Na", "Na", "Na", "Na", "Na", "Na", "Na", "Na", "Na", "Cl", "Cl", "Cl", "Cl", "Cl", "Cl", "Cl", "Cl", "Cl", "Al", "Al", "Al", "Al", "Al", "Al", "Al", "Al", "Al", "Al", "Al", "Al", "Al", "Al", "Al", "Sc", "Sc", "Sc", "Sc", "Sc", "Al", "Al", "Al", "Al", "Al", "Al", "Al", "Al", "Al", "Al", "Al", "Al", "Al", "Al", "Al", "Sc", "Sc", "Sc", "Sc", "Sc", "Al", "Al", "Al", "Al", "Al", "Al", "Al", "Al", "Al", "Al", "Al", "Al", "Al", "Al", "Al", "Sc", "Sc", "Sc", "Sc", "Sc", "Al", "Al", "Al", "Al", "Al", "Al", "Al", "Al", "Al", "Al", "Al", "Al", "Al", "Al", "Al", "Sc", "Sc", "Sc", "Sc", "Sc"], "positions_angstrom": [[-9.84, 17.715, 5.595], [-13.776, 17.715, 5.595], [-5.903, 13.779, 5.595], [-9.84, 13.779, 5.595], [-1.966, 9.842, 5.595], [-5.903, 9.842, 5.595], [-13.776, 21.652, 5.595], [1.97, 5.905, 5.595], [-1.966, 5.905, 5.595], [-11.808, 15.746, 5.5], [-11.808, 19.683, 5.5], [-7.872, 11.81, 5.5], [-7.872, 15.746, 5.5], [-3.935, 7.873, 5.5], [-3.935, 11.81, 5.5], [-15.745, 19.683, 5.5], [0.001, 3.937, 5.5], [0.001, 7.873, 5.5], [-11.81, 15.746, 8.342], [-11.81, 19.683, 8.342], [-7.873, 11.81, 8.342], [-7.873, 15.746, 8.342], [-3.937, 7.873, 8.342], [-3.937, 11.81, 8.342], [0.0, 0.0, 8.342], [-0.0, 3.937, 8.342], [-0.0, 7.873, 8.342], [-9.842, 17.715, 8.342], [-13.778, 17.715, 8.342], [-5.905, 13.778, 8.342], [-9.842, 13.778, 8.342], [-1.968, 9.842, 8.342], [-5.905, 9.842, 8.342], [1.968, 1.968, 8.342], [1.968, 5.905, 8.342], [-1.968, 5.905, 8.342], [-9.76, 17.752, 11.254], [-13.785, 17.794, 11.266], [-5.963, 13.742, 11.014], [-9.756, 13.723, 11.14], [-1.911, 9.917, 11.227], [-5.934, 9.919, 11.162], [-13.878, 21.674, 11.077], [1.94, 5.813, 11.041], [-1.912, 5.895, 11.196], [-11.614, 15.722, 11.663], [-11.811, 19.76, 11.272], [-7.91, 11.756, 11.155], [-7.853, 15.757, 11.05], [-3.912, 8.046, 11.66], [-3.922, 11.841, 11.09], [-15.784, 19.649, 11.086], [-0.073, 3.895, 11.074], [0.028, 7.882, 11.149], [-1.939, 10.368, 14.607], [-0.347, 4.907, 14.566], [-14.509, 19.067, 14.573], [-9.037, 17.46, 14.6], [-7.412, 12.003, 14.534], [-3.122, 5.676, 14.616], [2.357, 4.138, 14.521], [-11.797, 18.297, 14.616], [-6.299, 16.719, 14.554], [-4.722, 11.221, 14.539], [-1.154, 7.657, 14.595], [0.423, 2.164, 14.524], [-9.838, 20.299, 14.638], [-8.242, 14.737, 14.5], [-6.676, 9.27, 14.581], [-3.925, 8.424, 14.387], [1.6, 6.894, 14.639], [-12.565, 21.053, 14.594], [-11.046, 15.543, 14.391], [-5.477, 13.987, 14.703], [-5.078, 9.615, 16.924], [0.41, 8.069, 16.97], [1.992, 2.545, 16.955], [-12.162, 16.706, 16.942], [-6.692, 15.161, 16.968], [-2.339, 8.832, 16.93], [-0.735, 3.323, 16.97], [-10.982, 21.437, 16.975], [-9.423, 15.914, 16.916], [-7.818, 10.407, 16.993], [-4.302, 6.87, 16.93], [1.222, 5.284, 16.971], [-12.96, 19.456, 16.968], [-7.446, 17.893, 16.92], [-5.869, 12.36, 16.982], [-3.122, 11.594, 17.04], [-1.534, 6.075, 17.072], [0.032, 0.568, 17.032], [-10.202, 18.681, 17.067], [-8.621, 13.153, 17.041], [-2.712, 7.254, 19.379], [2.799, 5.68, 19.379], [-11.373, 19.851, 19.379], [-9.798, 14.34, 19.379], [-4.287, 12.766, 19.379], [-5.468, 8.042, 19.379], [0.043, 6.467, 19.379], [-14.129, 20.639, 19.379], [-8.617, 19.064, 19.379], [-7.043, 13.553, 19.379], [-3.5, 10.01, 19.379], [-1.925, 4.499, 19.379], [-12.16, 22.607, 19.379], [-10.586, 17.096, 19.379], [-5.074, 15.521, 19.379], [-0.744, 9.223, 19.379], [0.83, 3.711, 19.379], [-13.341, 17.883, 19.379], [-7.83, 16.308, 19.379], [-6.256, 10.797, 19.379], [-1.925, 10.404, 21.734], [-0.351, 4.892, 21.734], [-14.522, 19.064, 21.734], [-9.011, 17.489, 21.734], [-7.436, 11.978, 21.734], [-3.106, 5.68, 21.734], [2.405, 4.105, 21.734], [-11.767, 18.277, 21.734], [-6.256, 16.702, 21.734], [-4.681, 11.191, 21.734], [-1.138, 7.648, 21.734], [0.437, 2.137, 21.734], [-9.798, 20.245, 21.734], [-8.224, 14.734, 21.734], [-6.649, 9.223, 21.734], [-3.894, 8.435, 21.734], [1.618, 6.861, 21.734], [-12.554, 21.032, 21.734], [-10.979, 15.521, 21.734], [-5.468, 13.946, 21.734]]}, "structure_relaxed_by_DFT": {"cell_angstrom": [[3.937, 3.937, 0.0], [-15.746, 19.683, 0.0], [0.0, 0.0, 27.235]], "elements": ["Na", "Na", "Na", "Na", "Na", "Na", "Na", "Na", "Na", "Cl", "Cl", "Cl", "Cl", "Cl", "Cl", "Cl", "Cl", "Cl", "Na", "Na", "Na", "Na", "Na", "Na", "Na", "Na", "Na", "Cl", "Cl", "Cl", "Cl", "Cl", "Cl", "Cl", "Cl", "Cl", "Na", "Na", "Na", "Na", "Na", "Na", "Na", "Na", "Na", "Cl", "Cl", "Cl", "Cl", "Cl", "Cl", "Cl", "Cl", "Cl", "Al", "Al", "Al", "Al", "Al", "Al", "Al", "Al", "Al", "Al", "Al", "Al", "Al", "Al", "Al", "Sc", "Sc", "Sc", "Sc", "Sc", "Al", "Al", "Al", "Al", "Al", "Al", "Al", "Al", "Al", "Al", "Al", "Al", "Al", "Al", "Al", "Sc", "Sc", "Sc", "Sc", "Sc", "Al", "Al", "Al", "Al", "Al", "Al", "Al", "Al", "Al", "Al", "Al", "Al", "Al", "Al", "Al", "Sc", "Sc", "Sc", "Sc", "Sc", "Al", "Al", "Al", "Al", "Al", "Al", "Al", "Al", "Al", "Al", "Al", "Al", "Al", "Al", "Al", "Sc", "Sc", "Sc", "Sc", "Sc"], "positions_angstrom": [[-9.84, 17.715, 5.595], [-13.776, 17.715, 5.595], [-5.903, 13.779, 5.595], [-9.84, 13.779, 5.595], [-1.966, 9.842, 5.595], [-5.903, 9.842, 5.595], [-13.776, 21.652, 5.595], [1.97, 5.905, 5.595], [-1.966, 5.905, 5.595], [-11.808, 15.746, 5.5], [-11.808, 19.683, 5.5], [-7.872, 11.81, 5.5], [-7.872, 15.746, 5.5], [-3.935, 7.873, 5.5], [-3.935, 11.81, 5.5], [-15.745, 19.683, 5.5], [0.001, 3.937, 5.5], [0.001, 7.873, 5.5], [-11.81, 15.746, 8.342], [-11.81, 19.683, 8.342], [-7.873, 11.81, 8.342], [-7.873, 15.746, 8.342], [-3.937, 7.873, 8.342], [-3.937, 11.81, 8.342], [0.0, 0.0, 8.342], [0.0, 3.937, 8.342], [0.0, 7.873, 8.342], [-9.842, 17.715, 8.342], [-13.778, 17.715, 8.342], [-5.905, 13.778, 8.342], [-9.842, 13.778, 8.342], [-1.968, 9.842, 8.342], [-5.905, 9.842, 8.342], [1.968, 1.968, 8.342], [1.968, 5.905, 8.342], [-1.968, 5.905, 8.342], [-9.752, 17.746, 11.221], [-13.767, 17.779, 11.226], [-5.925, 13.764, 11.052], [-9.753, 13.723, 11.138], [-1.901, 9.914, 11.209], [-5.934, 9.921, 11.157], [-13.806, 21.677, 11.09], [1.989, 5.867, 11.071], [-1.901, 5.893, 11.195], [-11.626, 15.715, 11.634], [-11.754, 19.704, 11.133], [-7.877, 11.791, 11.086], [-7.854, 15.762, 11.022], [-3.917, 8.032, 11.613], [-3.902, 11.825, 11.06], [-15.734, 19.673, 11.069], [-0.009, 3.936, 11.048], [0.016, 7.908, 11.081], [-1.943, 10.346, 14.618], [-0.351, 4.878, 14.544], [-14.528, 19.068, 14.551], [-9.042, 17.44, 14.614], [-7.43, 11.98, 14.516], [-3.125, 5.651, 14.583], [2.36, 4.128, 14.491], [-11.821, 18.321, 14.572], [-6.295, 16.703, 14.525], [-4.73, 11.225, 14.499], [-1.15, 7.648, 14.553], [0.411, 2.168, 14.495], [-9.874, 20.319, 14.622], [-8.249, 14.74, 14.477], [-6.702, 9.273, 14.562], [-3.932, 8.403, 14.356], [1.59, 6.872, 14.724], [-12.586, 21.056, 14.702], [-11.064, 15.538, 14.368], [-5.495, 13.968, 14.766], [-5.097, 9.622, 16.922], [0.386, 8.076, 16.986], [1.966, 2.558, 16.982], [-12.183, 16.718, 16.938], [-6.711, 15.168, 16.984], [-2.34, 8.823, 16.925], [-0.736, 3.318, 17.0], [-10.976, 21.44, 17.002], [-9.426, 15.908, 16.915], [-7.815, 10.405, 17.013], [-4.307, 6.847, 16.924], [1.207, 5.261, 16.994], [-12.974, 19.43, 16.994], [-7.455, 17.876, 16.915], [-5.884, 12.333, 17.002], [-3.13, 11.592, 17.038], [-1.538, 6.064, 17.07], [0.024, 0.564, 17.028], [-10.211, 18.682, 17.061], [-8.624, 13.144, 17.046], [-2.723, 7.25, 19.389], [2.788, 5.675, 19.389], [-11.384, 19.847, 19.389], [-9.809, 14.336, 19.389], [-4.298, 12.761, 19.389], [-5.479, 8.037, 19.389], [0.032, 6.462, 19.389], [-14.14, 20.634, 19.389], [-8.628, 19.059, 19.389], [-7.054, 13.548, 19.389], [-3.511, 10.005, 19.389], [-1.936, 4.494, 19.389], [-12.171, 22.602, 19.389], [-10.597, 17.091, 19.389], [-5.085, 15.516, 19.389], [-0.755, 9.218, 19.389], [0.82, 3.707, 19.389], [-13.352, 17.878, 19.389], [-7.841, 16.304, 19.389], [-6.266, 10.793, 19.389], [-1.936, 10.399, 21.744], [-0.362, 4.888, 21.744], [-14.533, 19.059, 21.744], [-9.022, 17.485, 21.744], [-7.447, 11.974, 21.744], [-3.117, 5.675, 21.744], [2.394, 4.1, 21.744], [-11.778, 18.272, 21.744], [-6.266, 16.698, 21.744], [-4.692, 11.186, 21.744], [-1.149, 7.643, 21.744], [0.426, 2.132, 21.744], [-9.809, 20.24, 21.744], [-8.235, 14.729, 21.744], [-6.66, 9.218, 21.744], [-3.904, 8.431, 21.744], [1.607, 6.856, 21.744], [-12.565, 21.028, 21.744], [-10.99, 15.516, 21.744], [-5.479, 13.942, 21.744]]}, "notes_on_the_results": {"warnings": ["The ceramic's top, from which the height is taken, is at its highest Cl, and 0.45 Å above the bare face's. Of the atoms in its outer 1 Å, 2 of 9 Cl have risen by 0.43 to 0.45 Å, 4 of 9 Na have risen by 0.11 to 0.14 Å and 5 of 9 Cl have sunk by 0.10 to 0.16 Å. The rest have kept their heights within 0.1 Å."]}, "run_times": ["search of a film's placings with PET-MAD (134 atoms): 87 s on 16 vCPUs (AMD EPYC).", "r²SCAN+rVV10 relaxation of a slab, 5 runs (54 to 134 atoms): 43 to 219 s each on 16 vCPUs (AMD EPYC).", "r²SCAN+rVV10 levels of a slab (134 atoms): 39 s on 16 vCPUs (AMD EPYC)."]}